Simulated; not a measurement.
{"formula": "C7H4O6Ru", "space_group": "P2_1/c", "property": "Bader charges", "method": {"name": "r²SCAN+rVV10, with Bader's analysis of the density", "program": "our DFT code", "known_error": "In our tests on over 100 crystals, our DFT code's and VASP's mean charges of an element differed by 0.01 e in the median, and by about 0.3 e at most, in perchlorates, where our DFT code's match a calculation with all the electrons."}, "notes": ["Sites are numbered by element in the order of the structure's list, and are given only where an element's atoms differ by 0.05 e or more.", "A Bader charge is not an oxidation state: in a salt it's usually smaller, and in an alloy it also counts how the atoms share the space.", "Our own script averages the atoms' charges, and gives any maximum of the density on a bond between two like atoms of a non-metal or metalloid to those atoms.", "The remaining notes are on the crystal's structure and ground state.", "In a crystal of molecules, the gap in r²SCAN+rVV10 was typically 35 to 45% narrower than by G₀W₀ in our tests."], "structure": {"cell": {"a": 8.119, "b": 10.724, "c": 12.014, "beta": 123.94}, "sites": [["Ru", "4e", 0.1516, 0.1379, 0.2807], ["H", "4e", 0.1397, 0.2489, 0.4858], ["H", "4e", 0.3069, 0.0416, 0.538], ["H", "4e", 0.3662, 0.5269, 0.5028], ["H", "4e", 0.5077, 0.1121, 0.5334], ["C", "4e", 0.0224, 0.7513, 0.3641], ["C", "4e", 0.065, 0.5733, 0.2111], ["C", "4e", 0.1558, 0.516, 0.6996], ["C", "4e", 0.2607, 0.2346, 0.4735], ["C", "4e", 0.3529, 0.1151, 0.4992], ["C", "4e", 0.3718, 0.1515, 0.9903], ["C", "4e", 0.3834, 0.1899, 0.2826], ["O", "4e", 0.1189, 0.6787, 0.9478], ["O", "4e", 0.1611, 0.6084, 0.6545], ["O", "4e", 0.1896, 0.5316, 0.2059], ["O", "4e", 0.2878, 0.0491, 0.9974], ["O", "4e", 0.4685, 0.6506, 0.5004], ["O", "4e", 0.4841, 0.7133, 0.2221]], "relaxed_in": "r²SCAN+rVV10", "starting_structure": "a measured one from the Crystallography Open Database"}, "values": {"mean_charges_e": {"Ru": 0.87, "H": 0.22, "C": 0.78, "O": -1.2}, "charges_of_unlike_sites_e": {"H1": 0.07, "H2": 0.07, "H3": 0.66, "H4": 0.07, "C1": 1.01, "C2": 1.06, "C3": 1.04, "C4": -0.16, "C5": -0.18, "C6": 1.62, "C7": 1.07, "O1": -1.19, "O2": -1.18, "O3": -1.17, "O4": -1.23, "O5": -1.26, "O6": -1.16}, "mean_basin_volumes_Å3": {"Ru": 15.0, "H": 5.1, "C": 9.5, "O": 18.4}}, "ground_state": {"method": "r²SCAN+rVV10", "program": "our DFT code", "energy_above_hull_meV_per_atom": 224, "magnetic_order": "none"}, "notes_on_the_results": {"notes": ["The basins leave out 2% of the cell, where the density is under 0.001 electrons per bohr³.", "The remaining notes are on the crystal's structure and ground state.", "Its volume ends 8% smaller than in the measured structure from which it began. The calculation leaves out thermal and zero-point expansion."]}, "run_times": {"this_property": ["Our DFT code, r²SCAN+rVV10 single point with Bader charges (72 atoms, 54 k-points): 37 s on 16 vCPUs (AMD EPYC)."]}}